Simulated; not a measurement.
{"layers_of": "C6H6", "formula": "C6H6", "series": "Only the coverage changes.", "abbreviations": {"C6H6": "benzene, C6H6"}, "face": "TiSi(210)", "about": "Part of a network of reactions for the thermal atomic layer deposition of TiSi on itself. The slab was cut from the crystal at rev-vdW-DF2's lattice (a = 6.520, b = 3.632, c = 4.994 Å), and is 8.2 Å thick, with its lowest 56% of atoms held and Si outermost. In rev-vdW-DF2 it had the lowest surface energy of 38 endings of 9 low-index faces that aren't polar, each in its smallest cell, at chemical potentials midway between those of the film's equilibria with its two neighbouring solids. In rev-vdW-DF2's tests of this slab with Cl, CO and an adatom, a finer k-mesh than the energies' moved an energy of adsorption by up to 0.005 eV (0.3%), a wider cell (where the site was the same) by 0.006 eV (0.4%), and more held layers by 0.03 eV (1.6%), where the percentages are of those energies' mean size.", "method": "Plane-wave PAW DFT in our DFT code. rev-vdW-DF2 made the structures and vibrations, from starts that learned potentials proposed, and r²SCAN+rVV10, optB88-vdW and RPBE are single points on those structures. optB88-vdW is close kin to rev-vdW-DF2, so their agreement shows little. RPBE has no dispersion, so it binds large fragments too weakly, to the slab and to each other. A star marks what is adsorbed. Energies are electronic, with no zero-point energy unless they say so. PET-MAD ran with D3 dispersion. The slab is Ti32Si32, with its lowest 36 atoms held, in a cell of 0.97 nm² by 27.5 Å, with a dipole correction. Its k-mesh is 2×2 shifted for structures and 3×3 shifted for energies, which are extrapolated from a Gaussian smearing of 0.2 eV. Each energy had a search for lower electronic states. rev-vdW-DF2's also tested for a magnet, and the other methods have spin only where it found one. Each layer is the lowest that was found with every copy whole and touching the slab, and with no atom of the slab over about 1.8 Å from its site. It has to repeat with the cell, so an order that doesn't fit is missed. Copies may not come within bonding distance, of about 1.25 single bonds, except by metal, Si or B atoms, or as bare P. Nothing here tests a layer against breaking up, or against a compound of the film. The cell holds only a few copies, and some counts can't pack evenly in it. So where the binding jumps, and by how much, depends on the cell as well as on the ligand. ", "known_errors": ["Against 9 binding energies of H, O and small molecules on Ru, Rh and Ir, derived from measurements, the mean absolute error was 0.33 eV (29% of the mean size) in rev-vdW-DF2, 0.49 (43%) in r²SCAN+rVV10, 0.33 (29%) in optB88-vdW and 0.29 (25%) in RPBE. In rev-vdW-DF2, all of them were too strong. RPBE's error is mostly that of NH₃ and two alkanes, which it binds too weakly or not at all. In rev-vdW-DF2, 7 differences between them of over 0.2 eV (0.61 on average) were 25% off, and 100% had the right sign. So rev-vdW-DF2 missed our pass mark (0.2 eV and 25%, with differences under 50% off and 85% right in sign). Trends between faces are barely tested. No measured case had a halogen, a precursor or a large ligand, or was on Mo or a compound.", "Against the 7 densest layers seen in vacuum on Ru and Rh, the mean absolute error was 0.10 of a layer (17% of the mean size) in rev-vdW-DF2, 0.14 (23%) in r²SCAN+rVV10, 0.10 (17%) in optB88-vdW and 0.08 (14%) in RPBE. Ours end where one more molecule binds by under 30 kT, partly at assumed temperatures, and Cl's and Br's were 56% and 31% too dense in rev-vdW-DF2, though slow sticking may limit the measured ones. Against 2 measured falls of binding with coverage on Ru, the mean absolute error was 0.18 eV (41% of the mean size) in rev-vdW-DF2, 0.15 (34%) in r²SCAN+rVV10, 0.18 (40%) in optB88-vdW and 0.07 (16%) in RPBE. So rev-vdW-DF2 met our pass mark (20% in the layers, and 0.2 eV and 50% in the falls). No measured case was of a large ligand, or on Mo or a compound.", "For 42 random fragments and faces, a search twice as long from another seed differed by 0.010 eV a copy on average over 216 counts (4% of their mean change with coverage), and 0.24 at worst, where no atom of the slab had moved by over 0.8 Å. Where one had, it was 0.037 eV a copy on average over 69 counts (11% of their mean change with coverage), and 0.23 at worst.", "In 54 random cases with no spin in the narrower cells, VASP's r²SCAN+rVV10 gave the changes in a copy's mean energy with coverage within 0.011 eV of this program's on average (2.4% of their mean size), and 0.05 eV at worst."], "search": "At each count the learned potential PET-MAD began 64 to 96 relaxations, of ordered and random arrangements and of changes to the lowest. Another learned potential also ranked the lowest, with short anneals. DFT relaxed up to 5 of each count, and a lower one may exist.", "reaction": "C6H6(g) → C6H6*", "how_to_read": "A further copy's energy is the mean for those added since the row before. Structures have z from the clean slab's highest atom, and leave out H. Distances between copies leave out H.", "clean_face_in_rev-vdW-DF2": {"sides_Å": [[10.96, 0.0], [-4.55, 8.89]], "repeats_of_its_smallest_cell": 2, "work_function_eV": 4.59, "highest_atoms_Å": "Si 6.18 3.92 -0.66; Si 3.90 8.36 -0.66; Si 1.31 2.72 -0.66; Si -0.97 7.17 -0.66; Ti 3.59 3.91 -0.83; Ti 1.31 8.36 -0.83; Ti -0.22 0.63 -0.83; Ti -2.49 5.07 -0.83; Ti 5.59 6.35 -0.42; Ti 7.86 1.90 -0.42; Ti 0.66 5.27 -0.41; Ti 2.94 0.82 -0.42; Si 2.96 6.28 0.00; Si 5.24 1.83 0.00; Si -0.94 3.18 0.00; Si -3.21 7.63 0.00"}, "layers": [{"copies": 1, "per_nm²": 1.0, "each_further_copy_eV": {"rev-vdW-DF2": -0.65, "r²SCAN+rVV10": -0.69, "optB88-vdW": -0.73, "RPBE": 0.21, "range": "0.94 eV, 165% of their mean size (0.08 eV without RPBE)", "signs": "differ, but only by RPBE's"}, "in_rev-vdW-DF2": {"copies_by_their_bonds": {"no bond to the slab": 1}, "mean_bader_charge_e": -0.04, "work_function_eV": 4.05, "largest_move_of_a_slab_atom_Å": 0.12, "structure_Å": "C 4.60 0.52 3.20; C 3.31 0.31 2.68; C 2.47 1.40 2.43; C 2.92 2.71 2.69; C 4.19 2.91 3.22; C 5.03 1.82 3.47"}}, {"copies": 2, "per_nm²": 2.1, "each_further_copy_eV": {"rev-vdW-DF2": -0.65, "r²SCAN+rVV10": -0.7, "optB88-vdW": -0.77, "RPBE": 0.34, "range": "1.11 eV, 180% of their mean size (0.12 eV without RPBE)", "signs": "differ, but only by RPBE's"}, "mean_of_all_copies_eV": {"rev-vdW-DF2": -0.65, "r²SCAN+rVV10": -0.69, "optB88-vdW": -0.75, "RPBE": 0.27}, "in_rev-vdW-DF2": {"copies_by_their_bonds": {"no bond to the slab": 2}, "to_the_nearest_other_copy_Å": "3.43", "mean_bader_charge_e": -0.06, "work_function_eV": 3.75, "largest_move_of_a_slab_atom_Å": 0.1, "structure_Å": "C 4.05 2.73 3.54; C 4.81 1.64 3.96; C 4.46 0.34 3.58; C 3.32 0.13 2.79; C 2.56 1.23 2.38; C 2.92 2.53 2.75; C 7.95 1.23 2.44; C 7.82 2.61 2.65; C 8.87 3.32 3.24; C 10.03 2.65 3.64; C 10.16 1.27 3.43; C 9.13 0.57 2.82"}}, {"copies": 3, "per_nm²": 3.1, "each_further_copy_eV": {"rev-vdW-DF2": -0.57, "r²SCAN+rVV10": -0.59, "optB88-vdW": -0.74, "RPBE": 0.35, "range": "1.09 eV, 194% of their mean size (0.17 eV without RPBE)", "signs": "differ, but only by RPBE's"}, "mean_of_all_copies_eV": {"rev-vdW-DF2": -0.62, "r²SCAN+rVV10": -0.66, "optB88-vdW": -0.74, "RPBE": 0.3}, "in_rev-vdW-DF2": {"copies_by_their_bonds": {"no bond to the slab": 3}, "to_the_nearest_other_copy_Å": "3.45 to 3.56", "mean_bader_charge_e": -0.05, "work_function_eV": 3.54, "largest_move_of_a_slab_atom_Å": 0.11, "structure_Å": "C 5.28 7.27 5.22; C 6.52 7.23 4.59; C 6.66 6.56 3.37; C 5.56 5.94 2.78; C 4.31 5.99 3.41; C 4.17 6.66 4.63; C 4.23 2.30 3.79; C 5.00 1.18 4.08; C 4.65 -0.07 3.57; C 3.52 -0.20 2.77; C 2.74 0.93 2.47; C 3.10 2.18 2.97; C 9.98 2.94 3.70; C 10.24 1.61 3.37; C 9.27 0.85 2.71; C 8.03 1.42 2.41; C 7.76 2.75 2.75; C 8.75 3.51 3.40"}}, {"copies": 4, "per_nm²": 4.1, "each_further_copy_eV": {"rev-vdW-DF2": -0.6, "r²SCAN+rVV10": -0.65, "optB88-vdW": -0.81, "RPBE": 0.4, "range": "1.21 eV, 197% of their mean size (0.21 eV without RPBE)", "signs": "differ, but only by RPBE's"}, "mean_of_all_copies_eV": {"rev-vdW-DF2": -0.62, "r²SCAN+rVV10": -0.66, "optB88-vdW": -0.76, "RPBE": 0.32}, "in_rev-vdW-DF2": {"copies_by_their_bonds": {"no bond to the slab": 4}, "to_the_nearest_other_copy_Å": "3.41", "mean_bader_charge_e": -0.05, "work_function_eV": 3.52, "largest_move_of_a_slab_atom_Å": 0.07, "structure_Å": "C 6.68 6.66 4.96; C 7.58 5.93 4.18; C 7.16 5.36 2.98; C 5.83 5.52 2.57; C 4.93 6.24 3.35; C 5.36 6.81 4.55; C 3.77 2.66 4.17; C 3.83 1.50 4.95; C 3.18 0.33 4.54; C 2.46 0.33 3.34; C 2.40 1.48 2.56; C 3.06 2.65 2.97; C 8.96 2.21 4.96; C 9.86 1.48 4.18; C 9.43 0.91 2.98; C 8.10 1.07 2.57; C 7.20 1.79 3.35; C 7.63 2.37 4.55; C 1.56 5.94 4.95; C 0.90 4.78 4.54; C 0.19 4.77 3.34; C 0.13 5.93 2.56; C 0.78 7.10 2.97; C 1.50 7.10 4.17"}}], "denser_layers": "With 5 copies PET-MAD's relaxations left no such layer: two copies came within bonding distance (39 starts); a copy rose out of contact with the slab (25 starts). DFT didn't try that count. So the last row is where the search ended, and a real layer may saturate before or after it.", "whether_the_methods_agree_on_further_copies": {"margin_eV": 0.05, "on_each_member's_sign": {"agree": 0, "disagree": 4}, "on_each_pair's_order": {"agree": 0, "disagree": 2, "too_close_to_tell": 4}}, "run_times": ["a search for a fragment's layers with the learned potential PET-MAD (136 atoms): 2,324 s on 16 vCPUs (AMD EPYC).", "anneals by molecular dynamics, and relaxations with a learned potential, and not DFT, 4 runs (76 to 112 atoms): 78 to 128 s each on one shared H100.", "relaxations with a learned potential, and not DFT, 4 runs (76 to 112 atoms): 1 to 3 s each on one shared H100.", "rev-vdW-DF2 relaxation of a slab in our DFT code, 19 runs (64 to 112 atoms): 32 to 773 s each on 16 vCPUs (AMD EPYC, Intel Xeon).", "rev-vdW-DF2 single point on a slab in our DFT code, with a search for lower electronic states, 6 runs (64 to 112 atoms): 33 to 892 s each on 16 vCPUs (AMD EPYC, Intel Xeon).", "r²SCAN+rVV10 single point on a slab in our DFT code, with a search for lower electronic states, 5 runs (64 to 112 atoms): 89 to 410 s each on 16 vCPUs (AMD EPYC, Intel Xeon).", "optB88-vdW single point on a slab in our DFT code, with a search for lower electronic states, 5 runs (64 to 112 atoms): 30 to 69 s each on 16 vCPUs (AMD EPYC, Intel Xeon).", "RPBE single point on a slab in our DFT code, with a search for lower electronic states, 5 runs (64 to 112 atoms): 27 to 37 s each on 16 vCPUs (AMD EPYC)."]}